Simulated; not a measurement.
{"formula": "NaAsP2O8", "space_group": "C2/m", "property": "refractive index and optical absorption", "method": {"name": "r²SCAN by independent particles, moved to HSE06's gap, without excitons, local fields, phonons or spin–orbit coupling", "program": "dft", "known_error": "In our tests on 54 crystals with direct gaps over 1.2 eV, it missed the refractive index measured below the gap by 3% on average, while Abbe numbers were about a quarter too high, and absorption near the edge was often only half the measured."}, "notes": ["Coordinates of k are in the reciprocal axes of the conventional cell.", "The remaining notes are on the crystal's structure and ground state.", "The gap in r²SCAN is typically 20 to 30% too narrow, by our tests."], "structure": {"cell": {"a": 7.706, "b": 5.03, "c": 7.234, "beta": 91.84}, "sites": [["Na", "2a", 0, 0, 0], ["As", "2c", 0, 0, 0.5], ["P", "4i", 0.3595, 0, 0.7097], ["O", "4i", 0.2309, 0, 0.5393], ["O", "4i", 0.2898, 0, 0.8961], ["O", "8j", 0.021, 0.2497, 0.3181]], "relaxed_in": "r²SCAN", "starting_structure": "a calculated one from the Alexandria database"}, "values": {"refractive_index_at_long_wavelengths": 1.66, "electronic_permittivity": 2.77, "refractive_index_at_589_nm": 1.68, "refractive_index_at_589_nm_by_polarisation": {"at 30° from a": 1.65, "along b": 1.67, "at 28° from c": 1.72}, "birefringence_at_long_wavelengths": 0.062, "birefringence_at_589_nm": 0.07, "abbe_number": 52, "onset_of_direct_absorption_at_1_per_μm_eV": 5.04, "onset_above_band_gap_eV": 0.49, "onset_of_direct_absorption_at_10_per_μm_eV": 5.83, "direct_absorption_at_589_nm_per_μm": 0, "efficiency_of_an_ideal_solar_cell_0.5_μm_thick_by_direct_absorption_percent": 0.0}, "ground_state": {"method": "r²SCAN", "program": "dft", "energy_above_hull_meV_per_atom": 17, "magnetic_order": "none"}, "notes_on_the_results": {"notes": ["Every transition is moved up by 1.22 eV, which makes the least direct gap 4.56 eV, as in HSE06. That is also its band gap.", "The transition across r²SCAN's least direct gap, at the zone-boundary point k = (1, 0, 0), is forbidden or nearly so: its Kane energy 2|p|²/m is under 0.01 eV. The first transition at that point whose mean Kane energy is 1 eV or more lies 1.69 eV higher.", "Direct absorption that is under 1 per μm, but can still matter in a thick piece, begins at the least direct gap of 4.56 eV.", "Some polarisation reaches 1 per μm at 4.94 eV, and at 5.70 eV all of them do, a spread of 0.76 eV. The first polarisation lies along b and the last at 43° from a, 90° apart.", "Up to 12 eV, the mean ε₂, smoothed by 0.1 eV, has peaks of 1.2 at 6.3 eV and 1.2 at 7.0 eV.", "The onsets share the error of HSE06's gap. In our tests on crystals other than halides to which it gave 4 to 6 eV, HSE06 missed 14 measured band gaps by 0.4 eV on average, nearly always too narrow, and 28 edges of absorption by as much, either way."]}, "run_times": {"this_property": ["HSE06 single point with band energies (12 atoms, 48 k-points, bands at 3 k-points): 10 s on 16 vCPUs (Intel Xeon).", "r²SCAN single point with independent-particle optics (12 atoms, 128 k-points, 32-point k-mesh for the optics, 74 bands, k·p interpolation between the k-points): 27 s on 4 vCPUs (Intel Xeon).", "r²SCAN single point with independent-particle optics (12 atoms, 128 k-points, 1 k-point for the optics, 19 empty bands): 18 s on 4 vCPUs (Intel Xeon).", "Together these used 5.7 vCPU-minutes."]}}